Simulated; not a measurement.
{"property": "capture of carriers at a defect's level", "host": "α-quartz SiO₂", "formula": "SiO2", "space_group": "P3_221", "defect": "Mg on a site of Si next to a vacancy of O", "symbol": "Mg_Si–v_O", "level": "(0/-1)", "method": "Every value is calculated by DFT, and not measured, in our plane-wave PAW DFT code. Each is under its method's name: the screened hybrid HSE06; DD-r²SCAN, which is r²SCAN with a share of 1/ε∞ = 0.417 of unscreened exact exchange; the middle-range hybrid HISS; or plain r²SCAN, whose gap is too narrow. The cell has 144 sites, on r²SCAN's lattice, with one mean-value k-point and smooth cutoffs centred on 510 eV (HSE06 and HISS) and 540 eV (DD-r²SCAN and r²SCAN). Each charge's start came from a search of many sites, shapes and spins in r²SCAN and HSE06, on an earlier build. HSE06 relaxed those starts. To find two states that a downhill path joins, one charge's structure is then given the other charge and relaxed. Each method relaxed both states at those spins, and followed each along the line through the minima, with closed shells kept unpolarised. Lower electronic states were searched for at both minima's structures, and not at the other points. The points take a looser SCF tolerance than the default, which moved a test's energy by under 0.2 meV. Where the carrier leaves its orbital on the defect, the difference of the two curves is extended as a straight line. Levels have Kumagai and Oba's correction (Phys. Rev. B 89, 195205), and count from that method's own band edges. The ions beyond the cell are added, as a second vibration that a point charge displaces, to the relaxation energies, Huang–Rhys factors, light, barriers and cross-sections. Cross-sections follow Alkauskas, Yan and Van de Walle (Phys. Rev. B 90, 075202), on each method's anharmonic curves. All take HSE06's electron–phonon coupling with the bands within 26 meV of the edge, uncorrected for the cell's charge, and a point charge's Sommerfeld factor at HSE06's harmonic mean mass. That analysis is by our own code. There is no spin–orbit coupling, dispersion term, vibrational entropy or narrowing of the gap by vibrations.", "lab_check": {"result": "This kind missed most of the marks that were set before it was compared with measurements. Only its levels passed. The figures are HSE06's, mostly for Si, Ge and GaN, and no gate oxide or silicon nitride was checked.", "levels": "Passed in HSE06 and DD-r²SCAN, and missed in the other two. 55 of 57 were found, and missed by 0.13 eV on average (10% of the gap), and by up to 0.67. DD-r²SCAN's missed by 0.13, HISS's by 0.18 and r²SCAN's by 0.28. Differences within a host missed by 0.14 eV, which is 90% of their mean size, though those over 0.2 eV had the right sign in 93% of pairs. The only three in oxides (Ga₂O₃ and ZnO) were all about 0.4 eV too shallow (34 to 71% of their depth). HSE06's gaps of GaN and AlN are 8% too narrow, and the other hybrids' 5 to 16% too wide. Oxides' gaps may be further off.", "relaxation_energies": "Missed. 20 were too large by 0.17 eV on average (53% of the measured mean), as an offset and not a factor, and the other hybrids' were larger still. In GaN about 0.07 eV of that comes from how the measured ones are defined. Changes within a host were good to 28%, and those over 0.1 eV had the right sign in 96% of pairs. Ten phonon energies were 37% too low, largely as they leave out the ions beyond the cell.", "light": "Missed. All 16 energies were too low, by 0.45 eV on average (17%; DD-r²SCAN's missed by 12% and HISS's by 11%) and by up to 1.3 in ZnO, though changes over 0.2 eV within a host all had the right sign. Ten widths in GaN were within 11% on average, but their order was unreliable.", "cross_sections": "Missed badly. 30 of 44 got a value. The 16 that release under three times their relaxation energy were off by a median factor of 10, and by up to 10⁵. The other 14 were off by a median factor of about 6,000, and by up to 10¹⁰ or more, nearly all too low, as were all 7 at attractive centres.", "barriers": "Missed. The cross-sections' own had a value for only 11, which missed by 0.02 eV on average, or as much as their size. Of the 16 classical barriers on the curves, 8 were under 0.1 eV, and the rest were 0.12 to 2.3 eV. So a high barrier or a small cross-section here doesn't show that the real capture is slow."}, "known_error": "A random sample, of 69 levels of 25 defects, was repeated in HSE06 in a cell about twice as large, at one k-point. In gaps over 2 eV the levels moved by 0.3% of the gap on average, the relaxation energies by 1.5% of their mean and the barriers by 5% of theirs. In narrower gaps those were 1.3%, 7% and 27%, the last mostly in a few cases. Cross-sections typically moved under twofold, but at worst by over 10⁵ (in Ge). By the later, fuller set of those repeats, about one in nine distances between the minima, and one in seven Huang–Rhys factors, moved by 10% or more. Searching 26 crossings in all coordinates changed their barriers by about 20% of their mean, and lowered 5 by over 0.1 eV. In a small cell, VASP's HSE06 repeated 172 sums of the two relaxation energies to 0.3% of their mean in the wider gaps, and to 0.5% in the narrower. In one more it ended in another electronic state, and was 55% higher. A barrier that rests on an extended curve is rough. Searching 61 defects again, with three times the random moves, found a lower state at 7 of their 183 stable charges (4%).", "definitions": "Q is the mass-weighted distance along the straight line from the higher charge's minimum (x = 0) to the lower's (x = 1). A charge's relaxation energy is its energy at the other's structure above its own minimum. Its phonon energy is from the cell's curvature along Q about that minimum, and its Huang–Rhys factor counts the phonons in its relaxation. A barrier on the curves is the least classical energy at which the two states meet, with the carrier at its band's edge. Tunnelling or a crossing off the line can make a real activation energy far lower, and a repulsive centre's field adds to it. Marcus's is (released − λ)²/4λ, for the mean relaxation energy λ, where the two are within twofold. A capture is inverted if it releases more than the final charge's relaxation energy. Light's energies are vertical ones, between the level and that band's edge. They're given where they lie in the gap and both charges keep the carrier on the defect, and don't show that it glows. A width is at half height, for a Gaussian. It takes one vibration along the line for all those in the cell, and so is narrower than they would give wherever soft and stiff ones both take part. A cross-section is for direct capture by many phonons alone, into one final structure, and is the coefficient over √(3kT/m), with the density-of-states mass. It leaves out capture through excited or hydrogen-like states, other vibrations, Auger capture and light, so a real one can be far larger. The carrier is taken to be in its band, though many oxides trap holes by themselves. A host's atom between the sites, with an empty site beside it, has sometimes just swung aside by about 1 Å, with its bonds whole. A small v is a vacancy.", "notes_with_values_in_HSE06_unless_they_name_another_method": ["Some of these results are doubtful; see the notes after them."], "band_gap_eV": {"HSE06": 7.82, "DD-r²SCAN": 10.58, "HISS": 8.97, "r²SCAN": 6.61}, "level_above_valence_band_eV": {"HSE06": 4.21, "DD-r²SCAN": 5.84, "HISS": 4.93, "r²SCAN": 3.27}, "distance_between_the_minima_u½Å": {"HSE06": 5.67, "DD-r²SCAN": 5.77, "HISS": 5.76, "r²SCAN": 5.77}, "longest_move_of_an_atom_Å": {"HSE06": 0.83, "DD-r²SCAN": 0.81, "HISS": 0.83, "r²SCAN": 0.86}, "part_of_each_relaxation_energy_from_ions_beyond_the_cell_eV": 0.33, "states": [{"charge": 0, "net_spin_μB": 0, "structure_in_HSE06": "One Mg lies between the sites, with 4 O at 1.82 to 2.44 Å. A 4-fold site of Si is empty, 1.07 Å from the Mg. A 2-fold site of O is empty, 2.67 Å from the Mg. The two empty sites are 1.62 Å apart.", "relaxation_energy_eV": {"HSE06": 2.36, "DD-r²SCAN": 2.6, "HISS": 2.57, "r²SCAN": 2.14}, "phonon_energy_meV": {"HSE06": 25, "DD-r²SCAN": 25, "HISS": 25, "r²SCAN": 25}, "Huang_Rhys_factor": {"HSE06": 83.0, "DD-r²SCAN": 93.0, "HISS": 91.0, "r²SCAN": 74.0}}, {"charge": -1, "net_spin_μB": 1, "structure_in_HSE06": "One Mg lies on a 4-fold site of Si, with 3 O at 1.82 to 1.85 Å. A 2-fold site of O is empty, 1.84 Å from the Mg.", "relaxation_energy_eV": {"HSE06": 2.92, "DD-r²SCAN": 3.13, "HISS": 3.13, "r²SCAN": 2.84}, "phonon_energy_meV": {"HSE06": 34, "DD-r²SCAN": 34, "HISS": 34, "r²SCAN": 34}, "Huang_Rhys_factor": {"HSE06": 78.0, "DD-r²SCAN": 85.0, "HISS": 84.0, "r²SCAN": 77.0}}], "electron_capture": {"reaction": "Mg_Si–v_O(0) + e⁻ → Mg_Si–v_O(-1)", "centre": "neutral", "energy_released_eV": {"HSE06": 3.61, "DD-r²SCAN": 4.74, "HISS": 4.05, "r²SCAN": 3.33}, "barrier_rests_on_an_extended_curve_in": "HSE06, DD-r²SCAN, HISS and r²SCAN", "barrier_on_the_curves_eV": {"HSE06": 0.04, "DD-r²SCAN": "0.3 to 0.4, by where the extension begins", "r²SCAN": 0.02}, "Marcus's_barrier_eV": {"HSE06": 0.09, "DD-r²SCAN": 0.31, "HISS": 0.13, "r²SCAN": 0.07}, "emitted_light_eV": {"HSE06": 0.69, "DD-r²SCAN": 1.61, "HISS": 0.92, "r²SCAN": 0.49}, "its_width_at_0_K_eV": {"DD-r²SCAN": 0.65, "HISS": 0.66}, "absorbed_light_that_frees_the_carrier_eV": {"HSE06": 5.97, "DD-r²SCAN": 7.34, "HISS": 6.62, "r²SCAN": 5.47}, "doubts_on_the_cross_section": "With the coupling at Mg_Si–v_O(0) instead, HSE06 gives 2.6e-16 cm², though that coupling may be another orbital's. A value over 8.7e-14 cm² passes what s-wave scattering allows at 300 K, so it only shows that the capture is very fast.", "direct_multiphonon_cross_section_at_300_K_cm²": {"HSE06": 5.1e-14, "HISS": 8.4e-15, "r²SCAN": 9.5e-14}, "its_range_among_the_hybrids_in_decades": 0.8, "in_HSE06": {"coupling_eV_per_u½Å": 0.069, "coupling_taken_at": "Mg_Si–v_O(-1)", "Sommerfeld_factor_at_300_K": 1.0, "coefficient_at_300_K_cm³_per_s": 8.5e-07, "cross_section_cm²": {"150 K": 5.2e-14, "450 K": 5e-14}, "its_activation_energy_near_300_K_eV": 0.0}}, "hole_capture": {"reaction": "Mg_Si–v_O(-1) + h⁺ → Mg_Si–v_O(0)", "centre": "attractive", "energy_released_eV": {"HSE06": 4.21, "DD-r²SCAN": 5.84, "HISS": 4.93, "r²SCAN": 3.27}, "barrier_on_the_curves_eV": {"DD-r²SCAN": "over 2.5"}, "Marcus's_barrier_eV": {"HSE06": 0.23, "DD-r²SCAN": 0.77, "HISS": 0.38, "r²SCAN": 0.06}, "emitted_light_eV": {"HSE06": 1.85, "DD-r²SCAN": 3.24, "HISS": 2.36, "r²SCAN": 1.14}, "its_width_at_0_K_eV": {"HSE06": 0.64, "DD-r²SCAN": 0.7, "HISS": 0.69, "r²SCAN": 0.59}, "absorbed_light_that_frees_the_carrier_eV": {"HSE06": 7.13, "DD-r²SCAN": 8.97, "HISS": 8.06, "r²SCAN": 6.12}, "doubts_on_the_cross_section": "In r²SCAN the curves cross close to the minimum at which the coupling was taken, where a coupling that is linear in the move vanishes, so the cross-section may be off tenfold or more, mostly by being too small. An attractive centre often captures much faster through its hydrogen-like states.", "direct_multiphonon_cross_section_at_300_K_cm²": {"HSE06": 9.3e-20, "DD-r²SCAN": "under 1e-24", "HISS": 1.1e-21, "r²SCAN": 5.3e-17}, "in_HSE06": {"coupling_eV_per_u½Å": 0.023, "coupling_taken_at": "Mg_Si–v_O(-1)", "Sommerfeld_factor_at_300_K": 63.0, "coefficient_at_300_K_cm³_per_s": 5.3e-13, "cross_section_cm²": {"150 K": 4.4e-20, "450 K": 2.8e-19}, "its_activation_energy_near_300_K_eV": 0.05}}, "agreement_between_methods": {"the_level_lies": {"in the gap's upper half": "HSE06, DD-r²SCAN and HISS", "in the gap's lower half": "r²SCAN"}, "the_lower_barrier_on_the_curves_is": {"the electron's": "HSE06, HISS and r²SCAN"}, "the_electron's_capture_is": {"inverted": "HSE06, DD-r²SCAN, HISS and r²SCAN"}, "the_hole's_capture_is": {"inverted": "HSE06, DD-r²SCAN, HISS and r²SCAN"}, "range_of_λ_among_the_hybrids_as_percent_of_its_mean": 8}, "atoms_in_HSE06": {"orbital_that_takes_the_carrier": "By Löwdin's projections at x = 0.43 and one k-point, which can make like atoms differ, it has 65% on Si1 (mostly p), 8% on O5 (mostly p), 6% on O6 (mostly p) and 6% on O7 (mostly p), and 1% on the half of the atoms that is furthest from the defect.", "bonds_and_near_distances_that_change_most_Å_from_0_to_-1": ["Mg1–Si1 4.491 → 3.227", "O4–Mg1 2.438 → 3.416", "O5–Si1 1.534 → 1.615", "O7–Si1 1.557 → 1.618", "O6–Si1 1.552 → 1.610", "Si2–O6 1.661 → 1.610", "O7–Si3 1.667 → 1.618"], "shortest_distances_between_a_vacancy's_neighbours_Å": ["Mg–Si 4.49 → 3.23 (3.06 in the perfect crystal)"], "columns": "atom | place at x = 0, in Å from the defect's middle | move to x = 1, in Å | moments at x = 0 and 1, in μB | Bader charges likewise", "nearest_atoms": ["Mg1 | 0.05 0.93 0.82 | 0.00 -0.64 -0.53 | 0.00 0.10 | 1.75 1.74", "O1 | -1.04 -0.42 1.51 | -0.03 -0.17 -0.04 | 0.00 0.01 | -1.66 -1.66", "O2 | -0.54 1.85 -0.64 | -0.06 -0.14 -0.01 | 0.00 0.01 | -1.67 -1.67", "O3 | 1.79 0.31 0.69 | 0.07 -0.06 -0.07 | 0.00 0.02 | -1.66 -1.66", "O4 | -0.62 2.61 2.46 | -0.02 0.11 0.14 | 0.00 0.00 | -1.69 -1.68", "O5 | 1.85 -1.41 -2.70 | 0.01 -0.11 -0.07 | 0.00 0.08 | -1.66 -1.67", "O6 | 1.92 -2.81 -0.40 | -0.02 0.01 -0.06 | 0.00 0.06 | -1.65 -1.68", "O7 | 0.12 -3.39 -2.31 | -0.10 0.09 0.07 | 0.00 0.05 | -1.66 -1.68", "Si2 | 2.43 -4.25 0.26 | -0.02 0.06 -0.08 | 0.00 0.01 | 3.35 3.35", "Si3 | -0.05 -4.54 -3.50 | -0.01 0.12 0.09 | 0.00 0.01 | 3.35 3.35"]}, "curves_in_HSE06": {"columns": "x | Q in u½Å | the cell's energy in eV above its own minimum, of Mg_Si–v_O(0) | of Mg_Si–v_O(-1). Brackets mark a point that the curve leaves out, as one charge's electrons are changing their state there or before it, and a dash one that wasn't obtained.", "points": ["-0.77 | -4.34 | 2.689 | –", "-0.62 | -3.49 | 1.470 | –", "-0.45 | -2.53 | 0.659 | –", "-0.25 | -1.44 | 0.184 | (2.719)", "0.00 | 0.00 | 0.000 | (2.592)", "0.14 | 0.81 | 0.045 | 2.113", "0.29 | 1.62 | 0.171 | 1.594", "0.43 | 2.43 | 0.372 | 1.104", "0.57 | 3.24 | 0.651 | 0.672", "0.71 | 4.05 | 1.015 | 0.322", "0.86 | 4.86 | 1.473 | 0.087", "1.00 | 5.67 | 2.027 | 0.000", "1.19 | 6.72 | 2.882 | 0.169", "1.34 | 7.62 | 3.750 | 0.623", "1.50 | 8.53 | 4.783 | 1.418", "1.67 | 9.45 | (6.073) | 2.611"]}, "host_crystal": {"primitive_cell_Å": ["4.9192 0.0000 0.0000", "-2.4596 4.2602 0.0000", "0.0000 0.0000 5.4160"], "supercell_matrix": [[-2, 1, 0], [-2, -3, 0], [2, 1, 2]], "nearest_image_Å": 13, "means_over_directions_in_r²SCAN": {"optical_permittivity": 2.4, "static_permittivity": 4.5, "mean_longitudinal_optical_phonon_meV": 124}, "masses_of_one_band_and_valley_in_HSE06": {"electron": {"density_of_states": 0.49, "harmonic_mean": 0.49}, "hole": {"density_of_states": 4.2, "harmonic_mean": 3.0}}}, "notes_on_the_results": {"notes_with_values_in_HSE06_unless_they_name_another_method": ["This Mg_Si–v_O(0) lies 0.75 eV above the lowest that was found at that charge, and so is metastable. The level between the two charges' lowest states is at 4.96 eV from the valence band's edge.", "In Mg_Si–v_O(0), Mg has left its site.", "In HSE06 and r²SCAN the curves leave out one or more points at or between the minima, from where the energy or slope breaks from their trend, so barriers beyond that are less sure.", "In HSE06, DD-r²SCAN, HISS and r²SCAN an atom moves by over 0.6 Å, so one straight vibration describes the change only roughly.", "In DD-r²SCAN the bound on the hole's barrier holds only on this straight line. Two parabolas with the mean relaxation energy would cross at under half that height, so a bent path may be far lower.", "A level that involves a strongly relaxed state can depend on the cell. "]}, "run_times": ["HSE06 relaxation and search for lower electronic states in our DFT code, 4 runs (143 atoms): 18 to 24 s each on one H100.", "HSE06 in our DFT code: both charges' relaxations, the points of both curves, and the searches for lower electronic states (143 atoms): 126 s on one H100.", "HSE06 relaxation of the perfect supercell, and band edges in the primitive cell, in our DFT code (144 atoms): 15 s on one H200.", "HSE06 electron–phonon couplings with the band edges in our DFT code (143 atoms): 118 s on one H100.", "DD-r²SCAN in our DFT code: both charges' relaxations, the points of both curves, and the searches for lower electronic states (143 atoms): 176 s on one H100.", "DD-r²SCAN relaxation of the perfect supercell, and band edges in the primitive cell, in our DFT code (144 atoms): 14 s on one H200.", "HISS in our DFT code: both charges' relaxations, the points of both curves, and the searches for lower electronic states (143 atoms): 172 s on one H100.", "HISS relaxation of the perfect supercell, and band edges in the primitive cell, in our DFT code (144 atoms): 24 s on one H200.", "r²SCAN in our DFT code: both charges' relaxations, the points of both curves, and the searches for lower electronic states (143 atoms): 659 s on 32 vCPUs (AMD EPYC 9755).", "r²SCAN relaxation of the perfect supercell, and band edges in the primitive cell, in our DFT code (144 atoms): 10 s on 32 vCPUs (AMD EPYC)."]}